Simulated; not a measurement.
{"formula": "KPb2CrBr8", "space_group": "P2/m", "property": "refractive index and optical absorption", "method": {"name": "r²SCAN+U+rVV10 by independent particles, moved to HSE06's gap, without excitons, local fields, phonons or spin–orbit coupling", "program": "dft", "known_error": "We have no test on magnets, and in our tests on 54 other crystals with direct gaps over 1.2 eV, it missed the refractive index measured below the gap by 3% on average."}, "notes": ["In a magnet one shift for all transitions is crude, and those within an ion's own shell, which colour many such crystals, are missing. If p, d or f levels of Pb form a band edge, spin–orbit coupling mixes them, which can brighten a weak or forbidden transition, though not one that parity forbids, and can shrink the spread between polarisations.", "Spin–orbit coupling, which is left out, narrows the band gap by an estimated 0.08 eV, and may move the onsets by as much.", "The onsets share the error of HSE06's gap. In our tests on 44 magnetic insulators of 3d metals, HSE06 missed the measured gap, mostly an edge of absorption, by 0.7 eV on average, and was usually too wide.", "The remaining notes are on the crystal's structure and ground state.", "In our tests on five chlorides and bromides, the gap in r²SCAN with a U was up to 1.5 eV too narrow.", "r²SCAN+U+rVV10 can choose the wrong magnetic order, or give one to a crystal that really has none."], "structure": {"cell": {"a": 6.547, "b": 8.798, "c": 6.882, "beta": 91.34}, "sites": [["K", "1a", 0, 0, 0], ["Pb", "2l", 0.5, 0.2612, 0.5], ["Cr", "1b", 0, 0.5, 0], ["Br", "2m", 0.2599, 0, 0.6274], ["Br", "2n", 0.2045, 0.5, 0.6889], ["Br", "4o", 0.2355, 0.2966, 0.1359]], "relaxed_in": "r²SCAN+U+rVV10 (U = 1 eV on Cr)", "starting_structure": "a calculated one from the Alexandria database"}, "values": {"refractive_index_at_long_wavelengths": 2.11, "electronic_permittivity": 4.44, "refractive_index_at_589_nm": 2.27, "refractive_index_at_589_nm_by_polarisation": {"along b": 2.22, "at 41° from c": 2.26, "at 42° from a": 2.33}, "birefringence_at_long_wavelengths": 0.04, "birefringence_at_589_nm": 0.108, "abbe_number": null, "onset_of_direct_absorption_at_1_per_μm_eV": 2.45, "onset_above_band_gap_eV": 0.16, "onset_of_direct_absorption_at_10_per_μm_eV": 2.97, "direct_absorption_at_589_nm_per_μm": 0, "efficiency_of_an_ideal_solar_cell_0.5_μm_thick_by_direct_absorption_percent": 12.7}, "ground_state": {"method": "r²SCAN+U+rVV10", "program": "dft", "energy_above_hull_meV_per_atom": 96, "magnetic_order": "antiferromagnetic"}, "notes_on_the_results": {"notes": ["Every transition is moved up by 0.70 eV, which makes the least direct gap 2.32 eV, as in HSE06. The band gap in HSE06 is 2.30 eV, and without phonons nothing is absorbed between the two.", "The transition across r²SCAN+U+rVV10's least direct gap is forbidden or nearly so: its Kane energy 2|p|²/m is under 0.01 eV. The first transition at that point whose mean Kane energy is 1 eV or more lies 2.09 eV higher.", "Some polarisation reaches 1 per μm at 2.43 eV, and at 2.54 eV all of them do, a spread of 0.11 eV. The first polarisation lies at 17° from c and the last along b, 90° apart.", "Up to 9 eV, the mean ε₂, smoothed by 0.1 eV, has peaks of 1.5 at 3.5 eV, 6.3 at 5.1 eV and 5.6 at 6.2 eV.", "The mean index rises by 0.3001 from 656 to 486 nm, for an Abbe number of 4.2, which doesn't count, since the crystal absorbs at or near those wavelengths.", "Sunlight (AM1.5G) offers 9.0 mA/cm² above the band gap of 2.30 eV, of which a film 500 nm thick on a mirror, with no reflection at its front, absorbs 7.0. With only the radiative loss of a perfect absorber with that gap, a film's efficiency would be 12.7%."]}, "run_times": {"this_property": ["HSE06 single point with band energies (24 atoms, 12 k-points, bands at 6 k-points, spin-polarised): 57 s on 32 vCPUs (Intel Xeon).", "r²SCAN+U+rVV10 single point with independent-particle optics (24 atoms, 60 k-points, 253 bands, k·p interpolation between the k-points, spin-polarised): 3.8 min on 16 vCPUs (Intel Xeon).", "r²SCAN+U+rVV10 single point with independent-particle optics (24 atoms, 60 k-points, 1 k-point for the optics, 57 empty bands, spin-polarised): 82 s on 16 vCPUs (Intel Xeon).", "Together these used 1.9 vCPU-hours."]}}